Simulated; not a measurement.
{"formula": "V2Pd9In", "space_group": "P4/mmm", "property": "orbital make-up of the electronic states", "method": {"name": "r²SCAN, with Löwdin's projections of the states", "program": "our DFT code", "known_error": "In our tests on 61 crystals, our DFT code and VASP agreed within 0.05 eV on a centre and 1 point on a share nine times in ten, but another choice of orbitals often changes a share by 10 to 60% of itself, and typically moves a centre by 0.1 eV, or by 0.3 for an early metal's d and 0.7 for a metal's p."}, "notes": ["Our DFT code projects the states on free atoms' orbitals, made orthogonal by Löwdin's method, and our own script averages over energy, so counts and shares are approximate.", "A shell's centre is the mean energy of the middle 80% of its filled states, over all its element's atoms, and its marks are the means around their 10% and 90% points. Its count includes its share of the bonds, so a formally empty shell has one too.", "Energies are from the Fermi level, and states are counted down to −12 eV, or −17 for V 3d, In 5s and In 5p. A shell may have gaps between its marks, so its centre is a mean and needn't be a level. Weight in a distant band can pull a mark far out, and the centre too.", "Densities of states are of both spins, and are converged to about 5%, except beside narrow peaks and in dips. Those at the Fermi level are averaged over about 0.1 eV, so beside a steep edge they take in its tail.", "The rest of the states lies in shells that aren't named, such as most elements' outer s, or in no orbital, as between the atoms. Most metals' empty p shells aren't projected on, so their neighbours' counts and shares take in part of that weight.", "These states are calculated without spin–orbit coupling, which would split In 5p.", "The remaining notes are on the crystal's structure and ground state.", "r²SCAN can give a metal moments that are too large, or that the real one lacks, and can choose the wrong order."], "values": {"filled_shells": {"V 3d": {"electrons_per_atom": 3.6, "centre_eV": -2.02, "lower_mark_eV": -4.7, "upper_mark_eV": -0.2}, "Pd 4d": {"electrons_per_atom": 9.3, "centre_eV": -2.96, "lower_mark_eV": -4.8, "upper_mark_eV": -1.0}, "In 5s": {"electrons_per_atom": 1.2, "centre_eV": -5.87, "lower_mark_eV": -8.1, "upper_mark_eV": -0.9}, "In 5p": {"electrons_per_atom": 1.9, "centre_eV": -3.84, "lower_mark_eV": -5.9, "upper_mark_eV": -1.2}}, "states_at_the_fermi_level_per_eV_per_atom": 0.53, "mean_states_per_eV_per_atom_in_ranges_from_the_fermi_level": {"−1.5 to 0 eV": 1.06, "−0.3 to 0 eV": 0.88, "0 to 0.3 eV": 0.51, "0 to 1.5 eV": 0.62}, "shares_at_the_fermi_level_percent": {"Pd 4d": 51, "V 3d": 35, "In 5p": 2, "In 5s": 1, "the rest": 11}, "states_at_the_fermi_level_per_eV_per_atom_of_its_element": {"V 3d": 1.1, "Pd 4d": 0.36, "In 5s": 0.059, "In 5p": 0.15}}, "structure": {"cell": {"a": 3.904, "c": 11.825}, "sites": [["V", "2g", 0, 0, 0.3326], ["Pd", "1c", 0.5, 0.5, 0], ["Pd", "2e", 0, 0.5, 0.5], ["Pd", "2h", 0.5, 0.5, 0.3381], ["Pd", "4i", 0, 0.5, 0.1769], ["In", "1a", 0, 0, 0]], "relaxed_in": "r²SCAN", "starting_structure": "a calculated one from the Alexandria database"}, "ground_state": {"method": "r²SCAN", "program": "our DFT code", "energy_above_hull_meV_per_atom": 2, "magnetic_order": "antiferromagnetic"}, "notes_on_the_results": {"notes": ["Within 1.5 eV of the Fermi level the density of states, per eV and atom and averaged over about 0.1 eV, is highest (1.43) at the lower end of that range. Within 1.5 eV of the Fermi level it is lowest (0.45) at +0.10 eV."]}, "run_times": {"this_property": ["Our DFT code, r²SCAN single point with density of states (24 atoms, 147 k-points, 864-point k-mesh for the density of states, spin-polarised): 2.8 min on 16 vCPUs (AMD EPYC)."]}}